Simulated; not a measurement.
{"formula": "C12H32Br2CoO10", "space_group": "P-1", "property": "magnetic ground state among collinear orders", "method": {"name": "r²SCAN+rVV10", "program": "dft", "known_error": "On insulators without a U in our tests, it told rightly whether a magnet has a net moment or is an antiferromagnet in 124 of 135, missed measured ordered moments by 0.4 μB on average, and gave an order to 9 of 22 that really have none. Its competing phases and elements may have used any of our builds. Put on one zero, their energies agreed within 0.13 meV per atom in nine of ten, but about one magnetic run in fifty ended in another state."}, "notes": ["The moments are spins alone, and a site's is that within a sphere whose radius is about 0.4 of its atom's shortest bond.", "Without a U, the gap in r²SCAN+rVV10 of a compound with moments on an open d shell can be several times too narrow."], "caution": "Some of these results are doubtful; see the notes after them.", "structure": {"cell": {"a": 6.369, "b": 8.738, "c": 9.543, "alpha": 103.33, "beta": 100.04, "gamma": 91.41}, "sites": [["Co", "1a", 0, 0, 0], ["H", "2i", 0.0085, 0.8408, 0.198], ["H", "2i", 0.0849, 0.583, 0.3444], ["H", "2i", 0.1543, 0.2566, 0.9329], ["H", "2i", 0.1192, 0.7877, 0.7781], ["H", "2i", 0.1799, 0.1702, 0.4716], ["H", "2i", 0.1454, 0.5648, 0.9138], ["H", "2i", 0.2077, 0.8697, 0.5836], ["H", "2i", 0.2431, 0.4145, 0.3366], ["H", "2i", 0.2673, 0.4443, 0.6039], ["H", "2i", 0.3101, 0.153, 0.6494], ["H", "2i", 0.326, 0.8978, 0.8606], ["H", "2i", 0.3359, 0.914, 0.4436], ["H", "2i", 0.3525, 0.629, 0.5748], ["H", "2i", 0.3542, 0.5879, 0.1627], ["H", "2i", 0.3839, 0.6074, 0.8512], ["H", "2i", 0.4082, 0.7619, 0.1029], ["C", "2i", 0.1288, 0.4834, 0.3932], ["C", "2i", 0.1791, 0.1062, 0.5577], ["C", "2i", 0.1966, 0.9327, 0.4962], ["C", "2i", 0.2169, 0.5427, 0.555], ["C", "2i", 0.3176, 0.5539, 0.9286], ["C", "2i", 0.4247, 0.635, 0.0827], ["O", "2i", 0.0143, 0.8684, 0.3855], ["O", "2i", 0.0185, 0.1933, 0.9094], ["O", "2i", 0.0567, 0.6211, 0.6273], ["O", "2i", 0.1718, 0.8816, 0.8558], ["O", "2i", 0.3515, 0.3889, 0.897], ["Br", "2i", 0.3454, 0.1129, 0.1934]], "relaxed_in": "r²SCAN+rVV10", "starting_structure": "a measured one from the Crystallography Open Database"}, "values": {"magnetic_order": "antiferromagnetic", "kind_of_order_is_decided_in_this_method": true, "net_moment_μB_per_formula_unit": 0.0, "site_moments_μB": {"Co": [2.55, -2.55]}, "list_of_orders": [{"order": "the ground state's order (spins opposed in all of the Co–Co pairs at 6.37 Å, all at 8.74 Å and all at 9.54 Å)", "energy_meV_per_magnetic_atom": -1.5}, {"order": "spins opposed in all of the Co–Co pairs at 6.37 Å, all at 8.74 Å and none at 9.54 Å", "energy_meV_per_magnetic_atom": -1.4}, {"order": "spins opposed in all of the Co–Co pairs at 6.37 Å, none at 8.74 Å and none at 9.54 Å", "energy_meV_per_magnetic_atom": -1.4}, {"order": "spins opposed in all of the Co–Co pairs at 6.37 Å, none at 8.74 Å and all at 9.54 Å", "energy_meV_per_magnetic_atom": -1.4}, {"order": "parallel spins", "energy_meV_per_magnetic_atom": 0}]}, "ground_state": {"method": "r²SCAN+rVV10", "program": "dft", "energy_above_hull_meV_per_atom": 158}, "notes_on_the_results": {"notes": ["By their coarse meshes of k-points, the list's energies can be several meV off.", "Its volume ends 6% smaller than in the measured structure from which it began. The calculation leaves out thermal and zero-point expansion.", "Spins are opposed in all of the Co–Co pairs at 6.37 Å and in all at 8.74 Å. The spins form alternating (1 1 −1) layers, 4.9 Å apart. With its spins parallel, the net moment is 3.00 μB per formula unit, which counts the spin outside the spheres too.", "This is the lowest state found from nine collinear starts. The list's distances and energies, per Co, are from rougher runs with fewer k-points, on the structure relaxed from parallel spins. With the full k-points, and relaxed only where that promised a gain, this state lies 1.4 meV per Co below parallel spins. Relaxing this order promised next to no gain, so its structure is the one to which the parallel start relaxed. The list leaves out further states, from 0.0 up.", "Other spin states of Co were relaxed from the one that is given, of a net 3 μB per Co, with any net moment held. They kept its symmetry, so another distortion could lower them. The state of 1 μB lies 530 meV per Co higher."]}}